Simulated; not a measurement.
{"title": "Ligand's removal by a reducing agent's fragment, on bare Rh(111): first SiMe₃Cl dissociates at its bond to Cl; and in this step the two parts join again and leave", "sort": "ligand's removal by a reducing agent's fragment", "process": "Steps of this sort occur in the reducing step of a metal's deposition. These molecules and this surface are one of many combinations that were calculated for comparison, and need not be a working process.", "equation": "Cl* + SiMe₃* → SiMe₃Cl", "notation": "A star marks what is bound to the surface. Me is methyl.", "surface": "bare Rh(111), carrying the product of SiMe₃Cl → SiMe₃* + Cl*. Its Si atom is bonded to one Rh of the face's own", "molecules": ["SiMe₃Cl, chlorotrimethylsilane"], "series": [{"series": "on several surfaces: first SiMe₃Cl dissociates at its bond to Cl; and in this step the two parts join again and leave", "what_changes": "the surface", "here": "bare Rh(111)"}, {"series": "on bare Rh(111): first SiMe₃L dissociates at its bond to L; and in this step the two parts join again and leave", "what_changes": "the ligand L", "here": "Cl"}, {"series": "on bare Rh(111): first a precursor of Si dissociates at its bond to Cl; and in this step the two parts join again and leave", "what_changes": "the rest of the precursor", "here": "SiMe₃Cl"}], "method": {"slab": "The slab was cut from the bulk crystal, with 4 atomic layers. The lowest 2 are held at the bulk's places. The cell has r²SCAN+rVV10's own lattice constants. For this record DFT relaxed all but the 32 held atoms of the slab's 78 (Rh₆₄SiC₃H₉Cl), in a periodic cell of 10.71 by 10.71 Å at 120° (0.99 nm²) that is 25 Å high.", "dft": "Plane-wave PAW DFT in our DFT code, with a cutoff of 510 eV (around which the plane waves fade out), a 3×3 mesh of k-points centred on Γ, Gaussian smearing of 0.2 eV and a dipole correction. Each gas is one molecule in a box, at the same cutoff. Structures were converged on r²SCAN+rVV10's own forces, to 0.03 eV/Å unless a doubt says otherwise, by our optimiser, in which a learned potential only chooses the next point. Each energy is then a single point with a search for lower electronic states, magnetic ones included. That search keeps the metal's magnetic order.", "search": "Paths were searched with the potential PET-MAD (PET-MAD-S 1.6, learned from r²SCAN without spin), with D3(BJ) added. From 1 choice of reacting atoms it relaxed 221 poses with the bonds half made, tried to climb from 36 of them to saddles, and drove the bonds from 20 other starts, and found 15 paths, repeats included. A second learned potential made 135 further searches for saddles. 5 of the lowest paths were then tried in DFT. The record gives one that runs downhill from the gas if there is one, and otherwise the lowest, preferring those without side reactions. Each saddle has a negative curvature in DFT, and was followed down on both sides. A lower path, or another reaction altogether, may exist.", "zero_point_terms": "They are harmonic, from the vibrations of 18 atoms at and around the reacting bonds, with all the others held. Each is for r²SCAN+rVV10's own states, and needn't suit a method whose value is between others."}, "known_errors": ["This sort of step hasn't been checked against measurements. Where 17 of our saddles' energies from the gas were set against experiments, mostly for small molecules on silicon and metals, r²SCAN+rVV10 was off by 0.38 eV on average (70% of their mean size), and too low in 16. On the same structures the error was 0.30 eV (55%) in rev-vdW-DF2, 0.28 eV (51%) in RPBE.", "In 97 random steps of this kind, searched with one potential, a second search with twice the tries found a path more than 0.1 eV lower, or one with no barrier, in 16, where barriers averaged 0.9 eV. Three slower ones hadn't ended, and neither search can find a mechanism that wasn't among its routes.", "On our structures, mostly of non-metals, VASP's single points repeated 133 of r²SCAN+rVV10's barriers to 0.008 eV on average (1% of their mean size), and 159 reaction energies to 0.012 eV (1%). A finer k-mesh moved such values by under 0.01 eV on average (under 1%), and by 0.17 eV at most.", "Energies are electronic ones, extrapolated to no smearing, with no zero-point, thermal or entropy terms and no spin–orbit coupling. They hold for this slab and coverage, and the slab's size wasn't varied for this case."], "doubts": ["Some of these results are doubtful; see the notes after them."], "reacting_bonds": {"site_and_mechanism": "from neighbouring sites", "bonds_to_form": ["Si65–Cl78"], "bonds_free_to_break_or_stay": ["Si65–Rh59", "Cl78–Rh51", "Cl78–Rh52", "Cl78–Rh56"]}, "outcome": "One saddle was found on the path. The path's largest rise is from the surface before the step to the products apart.", "values": [{"quantity": "barrier", "definition": "The energy of the saddle less that of the surface before the step. The path itself starts 0.14 eV above the latter, and no barrier between those two was calculated.", "eV": {"r²SCAN+rVV10": 1.75, "rev-vdW-DF2": 1.58, "RPBE": 1.49}, "agreement": "The slab's 2 methods with dispersion span 0.17 eV, or 10% of r²SCAN+rVV10's value.", "zero_point_term_to_add_eV": {"r²SCAN+rVV10": -0.01}}, {"quantity": "reverse barrier", "definition": "The energy of the saddle less that of the path's end.", "eV": {"r²SCAN+rVV10": 0.76, "rev-vdW-DF2": 0.74, "RPBE": 1.14}, "agreement": "The slab's 2 methods with dispersion span 0.02 eV, or 3% of r²SCAN+rVV10's value.", "zero_point_term_to_add_eV": {"r²SCAN+rVV10": -0.02}}, {"quantity": "largest rise", "definition": "Each method's own largest rise from one state to a later one, between the reactants and the products, among the states that it calculated. In r²SCAN+rVV10 it's from the surface before the step to the products apart.", "eV": {"r²SCAN+rVV10": 1.88, "rev-vdW-DF2": 1.58, "RPBE": 1.49}, "agreement": "The slab's 2 methods with dispersion span 0.30 eV, or 16% of r²SCAN+rVV10's value.", "zero_point_term_to_add_eV": {"r²SCAN+rVV10": 0.03}}, {"quantity": "reaction energy", "definition": "The energy of the products apart less that of the surface before the step. It's negative where the step releases energy. The surface after was relaxed from this path's end, and may not be in its lowest form.", "eV": {"r²SCAN+rVV10": 1.88, "rev-vdW-DF2": 1.51, "RPBE": -0.05}, "zero_point_term_to_add_eV": {"r²SCAN+rVV10": 0.03}}, {"quantity": "reaction energy before anything leaves", "definition": "The energy of the path's end less that of the surface before the step.", "eV": {"r²SCAN+rVV10": 0.99, "rev-vdW-DF2": 0.84, "RPBE": 0.35}, "zero_point_term_to_add_eV": {"r²SCAN+rVV10": 0.01}}, {"quantity": "desorption energy of what leaves", "definition": "The energy of the products apart less that of the path's end. It includes the surface's relaxation afterwards, and no barrier to it was searched for.", "eV": {"r²SCAN+rVV10": 0.89, "rev-vdW-DF2": 0.67, "RPBE": -0.4}, "zero_point_term_to_add_eV": {"r²SCAN+rVV10": 0.01}}], "rate_constants": {"about": "log₁₀ of rates in s⁻¹ over one saddle at one site, by harmonic transition-state theory. Each takes its method's energies, and r²SCAN+rVV10's quantum vibrations of the atoms that the zero-point terms cover, with those under 50 cm⁻¹ raised to that. The spread is that of the methods with dispersion. It isn't the whole error, since tunnelling, other paths, anharmonic motion and the other atoms' entropy are left out. None is given where a barrier is too low for the theory, or from a molecule that the method binds by under 3kT. They haven't been checked against measurements, and aren't rates of growth or etching.", "tables": [{"of": "From the surface before the step over the saddle. The products lie above this saddle, so the whole step can be far slower.", "rates": [{"celsius": 100, "log10_per_second": {"r²SCAN+rVV10": -10.9, "rev-vdW-DF2": -8.5, "RPBE": -7.2}, "spread_in_decades": 2.4}, {"celsius": 200, "log10_per_second": {"r²SCAN+rVV10": -5.8, "rev-vdW-DF2": -4.0, "RPBE": -3.0}, "spread_in_decades": 1.8}, {"celsius": 300, "log10_per_second": {"r²SCAN+rVV10": -2.6, "rev-vdW-DF2": -1.1, "RPBE": -0.2}, "spread_in_decades": 1.5}, {"celsius": 400, "log10_per_second": {"r²SCAN+rVV10": -0.3, "rev-vdW-DF2": 1.0, "RPBE": 1.7}, "spread_in_decades": 1.3}]}, {"of": "Backwards from the path's end over the saddle. The molecule can desorb instead, so this doesn't rank gases by how readily they react.", "rates": [{"celsius": 100, "log10_per_second": {"r²SCAN+rVV10": 2.1, "rev-vdW-DF2": 2.4, "RPBE": null}, "spread_in_decades": 0.3}, {"celsius": 200, "log10_per_second": {"r²SCAN+rVV10": 4.2, "rev-vdW-DF2": 4.4, "RPBE": null}, "spread_in_decades": 0.2}, {"celsius": 300, "log10_per_second": {"r²SCAN+rVV10": 5.6, "rev-vdW-DF2": 5.8, "RPBE": null}, "spread_in_decades": 0.2}, {"celsius": 400, "log10_per_second": {"r²SCAN+rVV10": 6.6, "rev-vdW-DF2": 6.7, "RPBE": null}, "spread_in_decades": 0.1}]}]}, "notes": ["A separate search over sites and conformers found no product of this equation alone that lies more than 0.05 eV below this path's.", "In rev-vdW-DF2 the atoms' moments differ much from r²SCAN+rVV10's in the surface before the step, the saddle, the path's end and the surface after the step.", "In RPBE the atoms' moments differ much from r²SCAN+rVV10's in the surface before the step, the saddle, the path's end and the surface after the step."], "states": {"about": "All of these are r²SCAN+rVV10's, unless a key names another method. An atom's number is its place in the cell, and a bonded neighbour is any atom within about 1.3 times the sum of the covalent radii, which at a saddle can be a mere contact. Energies count from the surface before the step, with any arriving gas far away. An imaginary wavenumber is from DFT's curvature along a direction that the optimiser's model gave, so its size is a lower limit. Atoms' moments are Hirshfeld's. Where a molecule has no bound empty level, its LUMO is a state of its box. A d band's centre is taken from 10 eV below the Fermi level to 5 eV above. The dipole is the whole cell's, and is positive where its positive end is on top.", "in_order": [{"state": "the surface before the step", "is": "a minimum", "energy_eV": 0.0, "lengths_Å": {"Si65–Cl78": 5.61, "Si65–Rh59": 2.35, "Cl78–Rh51": 2.44, "Cl78–Rh52": 2.44, "Cl78–Rh56": 2.44}, "bonded_neighbours_Å": {"Rh51": "Cl78 2.44, 9 Rh at 2.62 to 2.75", "Rh52": "Cl78 2.44, 9 Rh at 2.62 to 2.75", "Rh56": "Cl78 2.44, 9 Rh at 2.62 to 2.75", "Rh59": "Si65 2.35, 9 Rh at 2.65 to 2.71", "Si65": "C74 1.88, C70 1.88, C66 1.89, Rh59 2.35", "Cl78": "Rh56 2.44, Rh52 2.44, Rh51 2.44"}, "bader_charges_e": {"Rh51": 0.06, "Rh52": 0.07, "Rh56": 0.07, "Rh59": -0.51, "Si65": 2.61, "Cl78": -0.43}, "moments_muB": {"cell": 1.29, "Rh51": -0.28, "Rh52": -0.26, "Rh56": -0.26, "Rh59": -0.15, "Si65": 0.0, "Cl78": -0.02}, "work_function_eV": 4.76, "d_band_centres_from_the_fermi_level_eV": {"Rh51": -2.07, "Rh52": -2.08, "Rh56": -2.08, "Rh59": -2.12}, "cell's_moment_by_method_muB": {"r²SCAN+rVV10": 1.3, "rev-vdW-DF2": 0.0, "RPBE": 0.0}, "dipole_e_Å": 0.26}, {"state": "the path's start", "is": "a minimum", "energy_eV": 0.14, "lengths_Å": {"Si65–Cl78": 4.46, "Si65–Rh59": 2.59, "Cl78–Rh51": 2.47, "Cl78–Rh52": 4.54, "Cl78–Rh56": 4.58}, "other_bonds_since_the_reactants": "Rh50–Cl78, Rh55–Si65, Rh59–C70, Rh60–Si65, Rh60–C66 and Rh62–Cl78 formed"}, {"state": "the saddle", "is": "a saddle", "energy_eV": 1.75, "lengths_Å": {"Si65–Cl78": 2.42, "Si65–Rh59": 3.97, "Cl78–Rh51": 2.45, "Cl78–Rh52": 4.52, "Cl78–Rh56": 4.0}, "angles_deg": {"Rh59–Si65–Cl78": 104, "Rh51–Cl78–Si65": 114, "Rh52–Cl78–Si65": 103, "Rh56–Cl78–Si65": 73}, "imaginary_wavenumber_per_cm": 169, "bonded_neighbours_Å": {"Rh51": "Cl78 2.45, 9 Rh at 2.63 to 2.75", "Rh52": "9 Rh at 2.64 to 2.69", "Rh56": "9 Rh at 2.65 to 2.70", "Rh59": "9 Rh at 2.65 to 2.69", "Si65": "C66 1.86, C74 1.88, C70 1.88, Cl78 2.42, Rh55 2.94", "Cl78": "Si65 2.42, Rh51 2.45, Rh50 2.47"}, "bader_charges_e": {"Rh51": 0.04, "Rh52": -0.06, "Rh56": -0.04, "Rh59": -0.02, "Si65": 2.64, "Cl78": -0.57}, "moments_muB": {"cell": 1.09, "Rh51": -0.24, "Rh52": -0.44, "Rh56": -0.45, "Rh59": -0.41, "Si65": 0.0, "Cl78": -0.02}, "work_function_eV": 4.19, "dipole_e_Å": 0.57, "other_bonds_since_the_reactants": "Rh50–Cl78 and Rh55–Si65 formed"}, {"state": "the path's end", "is": "a minimum", "energy_eV": 0.99, "lengths_Å": {"Si65–Cl78": 2.14, "Si65–Rh59": 5.66, "Cl78–Rh51": 2.51, "Cl78–Rh52": 3.77, "Cl78–Rh56": 3.93}, "bonded_neighbours_Å": {"Rh51": "Cl78 2.51, 9 Rh at 2.69 to 2.71", "Rh52": "9 Rh at 2.64 to 2.70", "Rh56": "9 Rh at 2.65 to 2.70", "Rh59": "9 Rh at 2.65 to 2.68", "Si65": "C70 1.85, C66 1.85, C74 1.86, Cl78 2.14", "Cl78": "Si65 2.14, Rh51 2.51"}, "bader_charges_e": {"Rh51": 0.04, "Rh52": -0.05, "Rh56": -0.06, "Rh59": -0.06, "Si65": 2.93, "Cl78": -0.73}, "moments_muB": {"cell": 0.66, "Rh51": -0.26, "Rh52": -0.45, "Rh56": -0.43, "Rh59": -0.45, "Si65": 0.0, "Cl78": -0.01}, "work_function_eV": 3.96, "dipole_e_Å": 0.69}, {"state": "the surface after the step", "is": "a minimum", "bonded_neighbours_Å": {"Rh51": "9 Rh at 2.66 to 2.68", "Rh52": "9 Rh at 2.66 to 2.68", "Rh56": "9 Rh at 2.66 to 2.68", "Rh59": "9 Rh at 2.66 to 2.68"}, "bader_charges_e": {"Rh51": -0.05, "Rh52": -0.05, "Rh56": -0.05, "Rh59": -0.05}, "moments_muB": {"cell": 0.5, "Rh51": -0.46, "Rh52": -0.46, "Rh56": -0.46, "Rh59": -0.46}, "work_function_eV": 5.22, "cell's_moment_by_method_muB": {"r²SCAN+rVV10": 0.5, "rev-vdW-DF2": 0.0, "RPBE": 0.0}, "dipole_e_Å": 0.01}, {"state": "the leaving gas", "is": "a molecule of SiC₃H₉Cl", "lengths_Å": {"Si65–Cl78": 2.08}, "bonded_neighbours_Å": {"Si65": "C70 1.86, C74 1.86, C66 1.86, Cl78 2.08", "Cl78": "Si65 2.08"}, "bader_charges_e": {"Si65": 2.96, "Cl78": -0.81}, "homo_lumo_gap_eV": {"r²SCAN+rVV10": 7.08}}]}, "structures": {"about": "Positions in Å of the reacting groups and the atoms that hold them, with the vacuum along +z. The slab is periodic in its plane, so two bonded atoms may be printed a cell apart. The minima and saddles are r²SCAN+rVV10's.", "the path's start": "Rh50 4.03 -0.78 12.53; Rh51 2.68 1.56 12.54; Rh52 1.34 3.88 12.49; Rh55 5.37 1.55 12.54; Rh56 4.00 3.88 12.49; Rh59 8.07 1.54 12.61; Rh60 6.70 3.90 12.61; Rh62 1.32 -0.78 12.53; Si65 6.47 2.20 14.55; C66 6.61 4.05 15.06; H67 7.41 4.08 15.80; H68 6.87 4.91 14.39; H69 5.66 4.33 15.51; C70 8.14 1.37 15.06; H71 8.58 2.05 15.80; H72 7.90 0.41 15.52; H73 9.01 1.15 14.39; C74 5.31 1.53 15.87; H75 5.19 0.45 15.80; H76 5.73 1.77 16.85; H77 4.32 1.98 15.80; Cl78 2.61 -0.03 14.42", "the saddle": "Rh50 4.01 -0.80 12.53; Rh51 2.65 1.56 12.53; Rh52 1.33 3.88 12.50; Rh55 5.40 1.57 12.56; Rh56 4.02 3.88 12.50; Rh59 8.05 1.55 12.50; Rh60 6.70 3.88 12.49; Rh62 1.31 -0.79 12.49; Si65 5.45 1.58 15.50; C66 4.90 3.36 15.67; H67 4.86 3.62 16.73; H68 5.59 4.03 15.16; H69 3.90 3.52 15.24; C70 7.31 1.34 15.39; H71 7.71 1.54 16.40; H72 7.58 0.32 15.12; H73 7.80 2.05 14.70; C74 5.02 0.63 17.06; H75 5.19 -0.44 16.94; H76 5.68 0.98 17.86; H77 3.99 0.78 17.37; Cl78 3.50 0.49 14.57", "the path's end": "Rh50 4.03 -0.79 12.49; Rh51 2.67 1.55 12.58; Rh52 1.33 3.88 12.49; Rh55 5.37 1.54 12.50; Rh56 4.02 3.88 12.50; Rh59 8.04 1.55 12.50; Rh60 6.70 3.87 12.49; Rh62 1.33 -0.79 12.49; Si65 3.91 2.33 16.29; C66 3.85 4.14 15.90; H67 4.45 4.70 16.62; H68 4.27 4.35 14.91; H69 2.83 4.53 15.92; C70 5.54 1.54 15.91; H71 6.31 1.92 16.59; H72 5.50 0.45 16.01; H73 5.87 1.78 14.89; C74 3.31 1.96 18.01; H75 3.29 0.89 18.20; H76 3.97 2.42 18.74; H77 2.30 2.36 18.17; Cl78 2.44 1.36 15.07"}, "notes_on_the_results": {"doubts": ["In r²SCAN+rVV10 this slab is slightly lower with weak magnetic moments, which are probably an artefact of the functional."]}, "run_times": ["search for the lowest product with the learned potential PET-MAD and D3(BJ), 2 runs (78 atoms): 160 to 291 s each on 16 vCPUs (AMD EPYC).", "first guesses at the step's saddles with the learned potential PET-MAD and D3(BJ), 2 runs (78 atoms): 291 to 727 s each on 16 vCPUs (AMD EPYC).", "relaxations with a learned potential, and not DFT, 2 runs (64 to 78 atoms): 2 to 60 s each on one shared H100.", "checks of the proposed structures with the learned potential PET-MAD and D3(BJ), 3 runs (78 atoms): 16 to 91 s each on 8 vCPUs (AMD EPYC, Intel Xeon).", "r²SCAN+rVV10 relaxation in our DFT code, with the learned potential PET-MAD choosing the steps, 10 runs (64 to 78 atoms): 109 to 1,382 s each on 16 vCPUs (AMD EPYC, AMD EPYC 9755, Intel Xeon, Intel Xeon 6975P-C).", "r²SCAN+rVV10 single point in our DFT code, with a search for lower electronic states, 13 runs (64 to 78 atoms): 333 to 1,901 s each on 16 vCPUs (AMD EPYC, Intel Xeon).", "r²SCAN+rVV10 relaxation of a molecule in our DFT code, with the learned potential PET-MAD choosing the steps, 3 runs (14 atoms): 22 to 138 s each on 8 vCPUs (AMD EPYC, Intel Xeon).", "r²SCAN+rVV10 single point of a molecule in our DFT code, with a search for lower electronic states, 3 runs (14 atoms): 30 to 46 s each on 8 vCPUs (AMD EPYC).", "search for the step's paths with the learned potential PET-MAD and D3(BJ) (78 atoms): 4,312 s on 16 vCPUs (AMD EPYC).", "searches for saddles and their ends with a learned potential, and not DFT, 3 runs (78 atoms): 22 to 216 s each on one shared H100.", "turning groups about their bonds, with no energies: 3 s on 4 vCPUs (AMD EPYC).", "r²SCAN+rVV10 search for saddles and their ends in our DFT code, with the learned potential PET-MAD choosing the steps (78 atoms): 20,543 s on 16 vCPUs (Intel Xeon).", "rev-vdW-DF2 single point of a molecule in our DFT code, with a search for lower electronic states (14 atoms): 177 s on 8 vCPUs (Intel Xeon).", "RPBE single point of a molecule in our DFT code, with a search for lower electronic states (14 atoms): 161 s on 8 vCPUs (Intel Xeon).", "rev-vdW-DF2 single point in our DFT code, with a search for lower electronic states (78 atoms): 337 s on 16 vCPUs (AMD EPYC).", "RPBE single point in our DFT code, with a search for lower electronic states (78 atoms): 292 s on 16 vCPUs (AMD EPYC).", "rev-vdW-DF2 single points on 3 structures in our DFT code, with a search for lower electronic states (78 atoms): 1,082 s on 16 vCPUs (Intel Xeon).", "RPBE single points on 3 structures in our DFT code, with a search for lower electronic states (78 atoms): 543 s on 16 vCPUs (AMD EPYC).", "r²SCAN+rVV10 force constants by finite differences in our DFT code, 4 runs (64 to 78 atoms): 1,387 to 10,154 s each on 16 vCPUs (AMD EPYC, Intel Xeon).", "r²SCAN+rVV10 force constants by finite differences in our DFT code (14 atoms): 847 s on 8 vCPUs (Intel Xeon)."]}